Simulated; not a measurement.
{"formula": "ScPd5Si", "space_group": "P4/mmm", "property": "Bader charges", "method": {"name": "r²SCAN, with Bader's analysis of the density", "program": "our DFT code", "known_error": "In our tests on over 100 crystals, our DFT code's and VASP's mean charges of an element differed by 0.01 e in the median, and by about 0.3 e at most, in perchlorates, where our DFT code's match a calculation with all the electrons."}, "notes": ["Sites are numbered by element in the order of the structure's list, and are given only where an element's atoms differ by 0.05 e or more.", "A Bader charge is not an oxidation state: in a salt it's usually smaller, and in an alloy it also counts how the atoms share the space.", "Our own script averages the atoms' charges, and gives any maximum of the density on a bond between two like atoms of a non-metal or metalloid to those atoms.", "Electrons between the atoms, as in an electride, count as an atom's unless the density has a maximum there."], "values": {"mean_charges_e": {"Sc": 1.67, "Pd": -0.53, "Si": 0.97}, "charges_of_unlike_sites_e": {"Pd1": -0.58, "Pd2": -0.51}, "mean_basin_volumes_Å3": {"Sc": 9.9, "Pd": 17.7, "Si": 10.0}}, "structure": {"cell": {"a": 3.947, "c": 6.944}, "sites": [["Sc", "1a", 0, 0, 0], ["Pd", "1c", 0.5, 0.5, 0], ["Pd", "4i", 0, 0.5, 0.2944], ["Si", "1d", 0.5, 0.5, 0.5]], "relaxed_in": "r²SCAN", "starting_structure": "a calculated one from the Alexandria database"}, "ground_state": {"method": "r²SCAN", "program": "our DFT code", "energy_above_hull_meV_per_atom": 0, "magnetic_order": "none"}, "run_times": {"this_property": ["Our DFT code, r²SCAN single point with Bader charges (7 atoms, 810 k-points): 23 s on 4 vCPUs (AMD EPYC)."]}}